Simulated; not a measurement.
{"formula": "(O2)Zn2F6", "space_group": "P2/c", "property": "band gap", "method": {"name": "HSE06, without phonons or spin–orbit coupling", "program": "dft", "known_error": "We have no test on such magnets, and in our tests on 44 magnetic insulators of 3d metals HSE06 missed the measured gap by 0.7 eV on average."}, "notes": ["The remaining notes are on the crystal's structure and ground state.", "r²SCAN+rVV10 can give a metal moments that are too large, or that the real one lacks, and can choose the wrong order."], "caution": "The crystal's structure or ground state is in some doubt; see the notes after the results.", "structure": {"cell": {"a": 4.071, "b": 8.483, "c": 8.826, "beta": 115.83}, "sites": [["Zn", "4g", 0.1102, 0.1466, 0.1028], ["O", "4g", 0.1332, 0.3798, 0.8108], ["F", "4g", 0.0534, 0.3566, 0.0339], ["F", "4g", 0.1313, 0.0805, 0.628], ["F", "4g", 0.3457, 0.1626, 0.351]], "relaxed_in": "r²SCAN+rVV10", "starting_structure": "a calculated one from the Alexandria database"}, "values": {"band_gap_eV": 0.47, "gap_type": "direct", "valence_top_at": "Γ", "conduction_bottom_at": "Γ", "least_direct_gap_eV": 0.47, "sizes_of_the_largest_moments_within_atomic_spheres_μB": {"O": 0.3, "F": 0.2, "Zn": 0.15}}, "ground_state": {"method": "r²SCAN+rVV10", "program": "dft", "energy_above_hull_meV_per_atom": 97, "band_gap_eV": 0.0, "magnetic_order": "ferrimagnetic", "kind_of_order_is_decided_in_this_method": false}, "notes_on_the_results": {"notes": ["Both edges belong to the spin of the negative moments.", "The remaining notes are on the crystal's structure and ground state.", "The magnetic order is undecided, since the lowest states are too close to rank with confidence.", "The crystal's O₂ or O₃ groups have unpaired electrons, which r²SCAN+rVV10 spreads into a band. The superoxides of K, Rb and Cs are really insulators (Kováčik et al., 2012, arXiv:1206.1423), and this crystal may well be one too."]}, "run_times": {"this_property": ["HSE06 single point with band energies, 2 runs (20 atoms, 64 k-points, spin-polarised): 85 s (bands at 4 k-points) and 95 s (bands at 5 k-points) on 16 vCPUs (AMD EPYC)."]}}